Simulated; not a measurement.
{"formula": "SrCa2S3", "space_group": "P-3m1", "property": "band gap under pressure", "method": {"name": "r²SCAN, from cells of slightly less and more volume with the shape and atoms relaxed, at 0 K", "program": "dft", "known_error": "In our tests of r²SCAN on nine mostly stiff crystals without moments, the gap's dE/d ln V was on average 1.0 eV from the measured one and its dE/dP 7 meV per GPa, though a soft crystal's error per GPa can be many times that."}, "notes": ["The remaining notes are on the crystal's structure and ground state.", "The gap in r²SCAN is typically 20 to 30% too narrow, by our tests."], "values": {"gap_slope_with_pressure_meV_per_GPa": -37.7, "gap_slope_with_log_volume_eV": 2.18, "least_direct_gap_slope_with_log_volume_eV": 1.69, "hydrostatic_bulk_modulus_GPa": 58.0}, "structure": {"cell": {"a": 4.109, "c": 10.075}, "sites": [["Sr", "1a", 0, 0, 0], ["Ca", "2d", "1/3", "2/3", 0.339], ["S", "1b", 0, 0, 0.5], ["S", "2d", "1/3", "2/3", 0.8215]], "relaxed_in": "r²SCAN", "starting_structure": "a calculated one from the Open Quantum Materials Database"}, "ground_state": {"method": "r²SCAN", "program": "dft", "energy_above_hull_meV_per_atom": 12, "band_gap_eV": 2.81, "magnetic_order": "none"}, "notes_on_the_results": {"notes": ["With 2% less and more volume (steps of 0.02 in ln V), and the shape and atoms relaxed, the pressure changes by +1.21 and −1.11 GPa, which is a bulk modulus of 58.0 GPa. Each 1% of volume changes a by 0.34% and c by 0.32%.", "The r²SCAN gap changes by −45 meV when squeezed and by +42 meV when stretched, so dE/d ln V is 2.18 eV and dE/dP is −37.7 meV per GPa.", "The least direct gap changes by −35 meV when squeezed and by +32 meV when stretched, so its dE/d ln V is 1.69 eV and its dE/dP is −29.1 meV per GPa."]}, "run_times": {"this_property": ["r²SCAN relaxation in a fixed cell, 5 runs (6 atoms, 243 k-points): from 9 s (1 step) to 12 s (3 steps) on 4 vCPUs (AMD EPYC), summing to 52 s.", "r²SCAN single point with band energies, 3 runs (6 atoms, 72 k-points, bands at 34 k-points): 8 to 9 s each on 4 vCPUs (AMD EPYC), summing to 25 s.", "Together these used 5.1 vCPU-minutes."]}}